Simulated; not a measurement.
{"formula": "Rb2Cu2TiS4", "space_group": "P4_2/mcm", "property": "point defect", "of": {"defect": "Ti vacancy"}, "method": {"name": "HSE06 supercell at one k-point, with the atoms held where r²SCAN left them after a search in PBEsol, and corrected for its size", "program": "VASP 6.6.1, with our DFT code for the band gap and the permittivities, and pydefect 0.10.1 for the correction"}, "notes": ["Charges from +2 to −4 were calculated, in a supercell of 72 atoms whose images lie 11.2 Å apart. There, at one mean-value k-point, away from Γ, VASP relaxed 47 defect structures with PBEsol, and then, with r²SCAN, the best at each charge that the defect held. A relaxation stops, often at its first step in the second functional, once it is predicted to gain under 4 meV more in the first or 8 meV in the second, and that gain is counted. One that runs out of steps may have up to 50 meV left. The size correction (after Kumagai and Oba) uses a static permittivity of 7.1 to 8.1 by axis.", "Only the nearest neighbours are listed, so longer bonds may be left out.", "The remaining notes are on the crystal's structure and ground state.", "r²SCAN puts Cu's and Ag's filled d levels too high, so such a compound's gap is typically 0.6 to 1.1 eV too narrow, and can close."], "caution": "Some of these results are doubtful; see the notes after them.", "values": {"host_band_gap_eV": 2.64, "stable_charges": null, "transition_levels": [{"charges": "+1/-1", "above_valence_band_eV": null, "below_conduction_band_eV": null}, {"charges": "-1/-2", "above_valence_band_eV": 1.68, "below_conduction_band_eV": 0.95}, {"charges": "-2/-3", "above_valence_band_eV": 2.64, "below_conduction_band_eV": 0.0}]}, "structure": {"cell": {"a": 5.591, "c": 13.294}, "sites": [["Rb", "4i", 0.2611, 0.2611, 0], ["Cu", "4e", 0, 0.5, 0.25], ["Ti", "2b", 0, 0, 0.25], ["S", "8o", 0.2387, 0.2387, 0.3454]], "relaxed_in": "r²SCAN", "starting_structure": "a measured one from the Crystallography Open Database"}, "ground_state": {"method": "r²SCAN", "program": "our DFT code", "energy_above_hull_meV_per_atom": 0, "magnetic_order": "none"}, "notes_on_the_results": {"notes": ["VASP then ran HSE06 on five of the defect's structures and on the perfect cell, with the atoms held. Those are the states that were stable in r²SCAN or might become so, and the hybrid hasn't tested any other charge. The valence-band top is the perfect cell's highest level, moved by r²SCAN's step from its k-point to the true top, and the gap of 2.6 eV is HSE06's by our DFT code.", "At a charge of 0 its lowest structure was run only without spin, between two states that have spin. So a lower state there may have been missed, and the level that skips it isn't settled.", "A hybrid can put a charge's structures and spins in another order than r²SCAN does, and tends to favour bonds between anions. So any other one that r²SCAN had relaxed was to be repeated too, if by r²SCAN's differences of energy it would come within 0.2 eV of being stable in HSE06, within 0.5 eV at a charge that HSE06 hadn't yet run, or within 0.8 eV where it has more such bonds than r²SCAN's choice. That added three runs, at a charge of 0, −1 and −2. For the charge of 0, a state with one more such bond and no unpaired electron lies 0.33 eV below the first one that HSE06 ran, and takes its place. r²SCAN had put it 0.12 eV above its own choice. For the charge of −1, a state with one more such bond and one unpaired electron lies 0.21 eV below the first one that HSE06 ran, and takes its place. r²SCAN had put it 0.27 eV above its own choice. For the charge of −2, a state with one more such bond and no unpaired electron lies 0.22 eV below the first one that HSE06 ran, and takes its place. r²SCAN had put it 0.37 eV above its own choice.", "As the Fermi level rises through the gap, the defect's charge seems to go from +1 to −1, then −2, then −3. (−1/−2) lies 1.68 eV above the valence-band top and 0.95 eV below the conduction-band bottom. (−2/−3) lies 2.64 eV above the valence-band top and 0.00 eV below the conduction-band bottom.", "At a charge of −3, with one unpaired electron and 76% of the atoms' spin on two S and four Cu, its 4 nearest S (at first 2.27 Å away) move about 0.15 Å outwards. At a charge of −2, its 4 nearest S (at first 2.27 Å away) move by up to 0.5 Å outwards and 0.8 Å inwards, and two S have formed a bond of 2.19 Å. At a charge of −1, with one unpaired electron and 88% of the atoms' spin on four S and four Cu, its 4 nearest S (at first 2.27 Å away) move by up to 0.4 Å outwards and 0.9 Å inwards, and two S have formed a bond of 2.11 Å. At a charge of +1, with one unpaired electron and 68% of the atoms' spin on one S and two Cu, one S atom nearby moves 2.0 Å, into the empty site, and then has 2 S at 2.09 Å.", "At a charge of −2 or above, the vacancy's holes can bond the anions around it in many ways. So further starting structures brought those anions together, or moved one towards the empty site. The most promising new structures, if any, were also relaxed in r²SCAN, and count where it finds them clearly lower. A still lower one isn't ruled out. That near the conduction-band bottom, and at so high a charge, (−2/−3) may not lie in the gap at all, given the error of the correction for the cell's size.", "The closed shell at a charge of −4 didn't come out stable, but may be, since in r²SCAN the size correction and the valence-band top's move to HSE06's come to over two thirds of its level's height.", "The study in r²SCAN has these doubts, which the hybrid hasn't tested. With the Fermi level at the conduction-band bottom, Cu on Ti's site and a distant vacancy of Cu together may cost less, so there this vacancy may turn into such a pair.", "HSE06 often makes so wide a gap too narrow, by a few tenths of an eV or, in the widest, by over 2 eV, so levels may lie further from one edge or both than is given, and one just inside the true gap may be missed.", "Separate calculations, on this crystal or similar ones, suggest that, at a charge of −1, −2, −3 or −4, the vacancy may have a lower structure than this search found, in which an atom of another element has left its own site for the empty one. So the values that this is estimated to change most aren't given, and others may be off by some tenths of an eV. The other values and notes are for the structures that were found, which may persist behind a barrier that wasn't calculated."], "on_the_method": {"known_error": "This sort of defect wasn't checked systematically, but donors' levels deeper than 0.1 eV were 0.3 eV from measured ones on average, and anion vacancies' 0.5 eV."}}, "run_times": {"this_property": ["Our DFT code, r²SCAN single point (18 atoms, 32 k-points): 9 s on 4 vCPUs (AMD EPYC).", "Our DFT code, HSE06 single point with band energies (18 atoms, 32 k-points, bands at 1 k-point): 68 s on 16 vCPUs (Intel Xeon).", "Our DFT code, r²SCAN single point with band energies (18 atoms, 64 k-points, bands at 4 k-points): 28 s on 4 vCPUs (Intel Xeon).", "Our DFT code, r²SCAN DFPT Γ-point phonons, permittivity and Born charges with their ground state (18 atoms, 32 k-points, further k-points of its own for the field's response): 53 s on 16 vCPUs (Intel Xeon).", "pydefect, finite-size charge corrections, 50 runs: 2 to 4 s each on 4 vCPUs, summing to 2.1 min.", "Its runs, timed or not, include those on the perfect crystal, and the semilocal search for the defect's structures."]}}